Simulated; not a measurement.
{"formula": "CaH2", "space_group": "Pnma", "property": "point defect", "of": {"defect": "In on Ca's site"}, "method": {"name": "r²SCAN supercell at one k-point, searched from several starting structures in PBEsol, corrected for its size, and set against HSE06's band edges", "program": "VASP 6.6.1, with our DFT code for the band edges and the permittivity, and pydefect 0.10.1 for the correction"}, "notes": ["Charges from +1 to −1 were calculated, in a supercell of 72 atoms whose images lie 9.6 Å apart. There, at one mean-value k-point, away from Γ, VASP relaxed twelve defect structures with PBEsol, and then, with r²SCAN, the best at each charge that the defect held. A relaxation stops, often at its first step in the second functional, once it is predicted to gain under 4 meV more in the first or 8 meV in the second, and that gain is counted. One that runs out of steps may have up to 50 meV left. The size correction (after Kumagai and Oba) uses a static permittivity of 10.5 to 11.1 by axis.", "H₂ is taken as no richer than at 1000 K and 1 bar, and all else is at 0 K.", "The remaining notes are on the crystal's structure and ground state.", "The gap in r²SCAN is typically 20 to 30% too narrow, by our tests."], "caution": "Some of these results are doubtful; see the notes after them.", "values": {"host_band_gap_eV": 4.05, "stable_charges": [1, -1], "further_charges_may_be_stable": true, "transition_levels": [{"charges": "+1/-1", "above_valence_band_eV": 2.42, "below_conduction_band_eV": 1.63}], "formation_energy_with_fermi_level_at_valence_band_top_eV": {"+1": 1.41, "0": 3.93, "-1": 6.26}, "formation_energy_with_fermi_level_in_mid_gap_eV": 3.44, "growth_for_these_energies": {"favours_the_defect": "most", "chemical_potentials_from_elements_at_0_K_eV": {"In": -0.59, "Ca": -0.6}, "in_equilibrium_with": ["H₂ gas at 1000 K and 1 bar", "solid CaIn₂ from the Materials Project"]}, "capture_of_a_carrier": {"charge_before": -1, "captures": "hole", "zero_phonon_line_eV": 2.33, "relaxation_energy_eV": 0.79, "mean_phonon_energy_meV": 104, "huang_rhys_factor": 7.6, "classical_barrier_to_nonradiative_capture_eV": 0.75, "emission_peak_if_radiative_eV": 1.54, "emission_width_at_300_K_eV": 0.69}}, "structure": {"cell": {"a": 5.888, "b": 3.555, "c": 6.759}, "sites": [["Ca", "4c", 0.2392, 0.25, 0.1111], ["H", "4c", 0.3557, 0.25, 0.4278], ["H", "4c", 0.4737, 0.25, 0.8238]], "relaxed_in": "r²SCAN", "starting_structure": "a measured one from the Crystallography Open Database"}, "ground_state": {"method": "r²SCAN", "program": "our DFT code", "energy_above_hull_meV_per_atom": 0, "magnetic_order": "none"}, "notes_on_the_results": {"notes": ["Aligned by the mean electrostatic potential, HSE06's valence-band top lies 0.34 eV below r²SCAN's, and its conduction-band bottom 0.21 eV above r²SCAN's, whose gap is 3.50 eV with the supercell's settings. Unless it is said below, a deep level stays put while those edges move, so its depth changes by that edge's shift.", "The level (+1/−1) takes more than one electron at once, but there the charge 0 lies 0.10 eV higher, so near that a negative U isn't shown.", "At a charge of +1, it has 5 H at 1.81 to 2.01 Å, where Ca had 9 H at 2.24 to 2.61 Å (of which 4 H are now 2.73 to 3.01 Å away), and lies 0.3 Å off the site, and one H atom has moved 0.8 Å towards the defect's site. At a charge of −1, it has 5 H at 2.20 to 2.65 Å, where Ca had 9 H at 2.24 to 2.61 Å (of which 4 H are now 2.82 to 2.91 Å away).", "At a charge of −1 the defect can capture a hole from the valence-band top, which frees 2.33 eV. The atoms then move, by 1.2 amu^½ Å in mass-weighted distance, and give 0.79 eV to phonons, so the emission peaks at 1.54 eV. Of that relaxation, 0.29 eV is the correction for the cell's size, mostly for the ions' polarisation beyond it. The motion and its forces are only those within the cell. By the forces that set off that motion, the phonons' mean energy is 104 meV, and so the Huang–Rhys factor is 7.6. That makes the band 0.67 eV wide at half its height in the cold, and 0.69 eV at 300 K. The two states' parabolas cross 0.75 eV up, which is the classical barrier to capture without light. Any error in HSE06's gap passes into these energies. This capture is at the level (0/−1), 2.33 eV above the valence-band top and 1.73 eV below the conduction-band bottom. That isn't among the levels above, since the state at a charge of 0 misses being stable by 0.10 eV where it comes nearest. In that state, with one unpaired electron and 54% of the atoms' spin on one In, it has 5 H at 2.04 to 2.33 Å, where Ca had 9 H at 2.24 to 2.61 Å (of which 4 H are now 2.70 to 2.93 Å away). Stiff modes rule the phonons' mean energy, so the Huang–Rhys factor is a lower bound. The hole is taken from its band's edge, though by this method it first traps itself in this crystal, by 0.31 eV, which would lower the zero-phonon line by as much. In our tests in GaN, this method's emission peaks were 0.15 to 0.9 eV too low.", "Only the nearest neighbours are listed, so longer bonds may be left out. HSE06 often makes so wide a gap too narrow, by a few tenths of an eV or, in the widest, by over 2 eV, so levels may lie further from one edge or both than is given, and one just inside the true gap may be missed. The edges' error also passes into the formation energies of charged states, and of those with a shallow or localised carrier.", "The remaining notes are on the crystal's structure and ground state.", "Only estimates put some other structures of this formula higher, so one may still be lower. They rest partly on a stored DFT result in VASP's r²SCAN, shifted by a fit to the scale of our DFT code's r²SCAN, and partly on a structure that a learned potential relaxed, and DFT didn't."], "on_the_method": {"known_error": "Twenty donors' levels were 0.15 eV from measured ones on average, but the seven deeper than 0.1 eV were 0.4 off and the worst 1.4; formation energies were 0.5 eV off for Schottky and Frenkel pairs, nearly all in halides, and a like calculation of neutral oxygen vacancies was 0.8 eV off."}}, "run_times": {"this_property": ["Our DFT code, r²SCAN single point (12 atoms, 60 k-points): 5 s on 4 vCPUs (AMD EPYC).", "Our DFT code, HSE06 single point with band energies (12 atoms, 54 k-points, bands at 5 k-points): 27 s on 16 vCPUs (AMD EPYC).", "Our DFT code, r²SCAN single point with band energies (12 atoms, 160 k-points, bands at 4 k-points): 8 s on 4 vCPUs (AMD EPYC).", "Our DFT code, r²SCAN DFPT Γ-point phonons, permittivity and Born charges with their ground state (12 atoms, 60 k-points, further k-points of its own for the field's response): 12 s on 16 vCPUs (AMD EPYC).", "pydefect, finite-size charge corrections, 11 runs: 2 to 4 s each on 4 vCPUs, summing to 33 s.", "Its runs, timed or not, include those on the perfect crystal, and any on an element, but not those behind its hull of competing phases."]}}